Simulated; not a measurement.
{"formula": "Sr2CaMoO6", "space_group": "Fm-3m", "property": "band gap", "method": {"name": "HSE06, without phonons or spin–orbit coupling, but for the values that name the coupling", "program": "dft", "known_error": "In our tests on 25 oxides of early transition metals to which it gave 2 to 4 eV, HSE06 missed the measured gap, mostly an edge of absorption, by 0.4 eV on average, and was usually too wide."}, "notes": ["The remaining notes are on the crystal's structure and ground state.", "A real form can lie above another if it is made at high pressure or temperature. DFT can also misrank two forms, as r²SCAN puts rutile above anatase, and hcp Co above bcc."], "values": {"band_gap_eV": 3.42, "gap_type": "indirect", "valence_top_at": "Γ", "conduction_bottom_at": "X", "least_direct_gap_eV": 3.49, "least_direct_gap_at": "X", "band_gap_with_spin_orbit_eV": 3.41}, "measured": ["Measured on Sr2CaMoO6 (P21/c): band gap 2.7 eV (powder, diffuse reflectance).", "Measured on Sr2CaMoO6 (P21/c): optical gap 2.7 eV (at room temperature, from the onset of optical absorption)."], "structure": {"cell": {"a": 8.247}, "sites": [["Sr", "8c", 0.25, 0.25, 0.25], ["Ca", "4a", 0, 0, 0], ["Mo", "4b", 0.5, 0.5, 0.5], ["O", "24e", 0.2689, 0, 0]], "relaxed_in": "r²SCAN", "starting_structure": "a calculated one from the Materials Project"}, "ground_state": {"method": "r²SCAN", "program": "dft", "energy_above_hull_meV_per_atom": 68, "band_gap_eV": 2.46, "magnetic_order": "none"}, "notes_on_the_results": {"notes": ["The gap with spin–orbit coupling is HSE06's, less the 0.01 eV that the coupling takes from the gap in r²SCAN on this structure.", "The remaining notes are on the crystal's structure and ground state.", "The crystal lies 68 meV per atom above another structure of this formula, a measured one (COD 1536764) in space group P2_1/c."]}, "run_times": {"this_property": ["HSE06 single point (10 atoms, 4×4×4 k-mesh): 6 s on 16 vCPUs (AMD EPYC).", "r²SCAN+SOC single point with band energies (10 atoms, 4×4×4 k-mesh, with a search for the band edges over many further k-points): 6 s on 16 vCPUs (AMD EPYC).", "Together these used 3.2 vCPU-minutes.", "Of these, the runs added for a study of the band edges with spin–orbit coupling (methods run: r²SCAN+SOC) used 96 vCPU-seconds.", "A calculation may also rest on runs that weren't added for it."]}}